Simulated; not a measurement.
{"formula": "KCl", "space_group": "Fm-3m", "property": "sound speeds, the Debye temperature, and rough estimates of the thermal conductivity", "method": {"name": "Christoffel's equation for sound, starting from the crystal as relaxed in PBEsol", "program": "dft", "run_in": "PBEsol", "by_quantity": ["Debye temperature, longitudinal speed of sound, transverse speed of sound: PBEsol, from the elastic constants"], "in_general": "The elastic constants, from strained cells in the ground state's own method, give the speeds and the Debye temperature. Cahill's model gives the conductivity of a glass, and Slack's formula a rough one for the crystal, with no scattering calculated and the anharmonicity guessed from Poisson's ratio. In our test on 51 measured crystals, with r²SCAN's elastic constants, Slack's was typically off by a factor of 2.6, either way. The ground state's own program gives the stresses. Our own scripts fit the elastic constants to them, and apply the published formulas."}, "structure": {"cell": {"a": 6.243}, "sites": [["K", "4a", 0, 0, 0], ["Cl", "4b", 0.5, 0.5, 0.5]], "relaxed_in": "PBEsol", "starting_structure": "a measured one from the Crystallography Open Database"}, "values": {"longitudinal_sound_speed_of_a_polycrystal_in_km/s": 3.96, "shear_sound_speed_of_a_polycrystal_in_km/s": 2.22, "Debye_mean_of_the_sound_speeds_in_km/s": 2.4, "highest_sound_speed_in_any_direction_in_km/s": 4.61, "lowest_sound_speed_in_any_direction_in_km/s": 1.78, "acoustic_impedance_of_a_polycrystal_in_MRayl": 8.1, "Debye_temperature_from_the_elastic_constants_in_K": 229, "least_lattice_thermal_conductivity_at_300_K_by_Cahill's_model_in_W/(m_K)": 0.46, "lattice_thermal_conductivity_at_300_K_by_Slack's_formula_in_W/(m_K)": 3.6}, "notes_on_the_results": {"notes": ["Sound, from the elastic constants by the DFT code's PBEsol: in a polycrystal 3.96 km/s lengthwise and 2.22 in shear, from a bulk modulus of 18.5 GPa, a shear modulus of 10.0 GPa and a density of 2.04 g/cm³. Its acoustic impedance is 8.1 MRayl.", "The three waves' speeds in km/s are 4.61, 1.78 and 1.78 along a. Over all directions they range from 1.78 to 4.61.", "Debye temperature: 229 K, from a mean speed of 2.40 km/s, which is over the single crystal's directions and weights the slowest waves most.", "Cahill's model gives 0.46 W/(m K) at 300 K for the conductivity that its lattice would have as a glass, which is roughly the least that it could have.", "Slack's formula gives 3.6 W/(m K) at 300 K, for 2 atoms in the primitive cell and a Grüneisen parameter of 1.61, which is only guessed from Poisson's ratio, 0.27. No scattering of phonons was calculated."]}, "run_times": {"this_calculation": ["PBEsol relaxation in a fixed cell for the elastic constants, 2 runs (2 atoms, 7×7×7 k-mesh, 1 step): 1 to 4 s each on 4 vCPUs (Intel Xeon)."]}}